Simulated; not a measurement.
{"formula": "Ba3In2O5Te", "space_group": "P4/mmm", "property": "spin–orbit splittings at the band edges", "method": {"name": "r²SCAN with spin–orbit coupling", "program": "dft", "known_error": "In our tests on 11 semiconductors with no atom heavier than tellurium, r²SCAN's split-off energies were typically 5% under the measured ones (in Carrier and Wei, arXiv:cond-mat/0403409), while its gaps are usually too narrow, and its spin splittings have had only one test against measurement (Sakano et al., arXiv:1205.3005)."}, "notes": ["The bands, and so the gap, were made self-consistent with spin–orbit coupling, with no atom moved.", "The remaining notes are on the crystal's structure and ground state.", "The gap of an oxide of Zn, Cd, In or tetravalent Sn in r²SCAN is often half the real one.", "With spin–orbit coupling a gap in r²SCAN is usually too narrow, so it needn't be nearer the real one than the gap without."], "structure": {"cell": {"a": 4.266, "c": 11.963}, "sites": [["Ba", "1a", 0, 0, 0], ["Ba", "2g", 0, 0, 0.3347], ["In", "2h", 0.5, 0.5, 0.1727], ["O", "1c", 0.5, 0.5, 0], ["O", "4i", 0, 0.5, 0.1942], ["Te", "1d", 0.5, 0.5, 0.5]], "relaxed_in": "r²SCAN", "starting_structure": "a calculated one, made by putting other elements into a structure from the Materials Project or the Crystallography Open Database and relaxing it with the learned potential PET-OMat"}, "values": {"r²SCAN_gap_without_the_coupling_eV": 0.25, "r²SCAN_gap_with_the_coupling_eV": 0.0}, "ground_state": {"method": "r²SCAN", "program": "dft", "energy_above_hull_meV_per_atom": 0, "magnetic_order": "none"}, "notes_on_the_results": {"notes": ["With the coupling any gap is under 0.05 eV in this functional, so there are no band edges to tell of.", "HSE06 with the coupling keeps a gap, of 0.42 eV."]}, "run_times": {"this_property": ["r²SCAN+SOC single point with band energies (11 atoms, 100 k-points, with a search for the band edges over many further k-points): 9 s on 16 vCPUs (AMD EPYC)."]}}